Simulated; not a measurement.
{"formula": "LiCuZrSeS2", "space_group": "Cmcm", "property": "spin–orbit splittings at the band edges", "method": {"name": "r²SCAN with spin–orbit coupling", "program": "dft", "known_error": "In our tests on 11 semiconductors with no atom heavier than tellurium, r²SCAN's split-off energies were typically 5% under the measured ones (in Carrier and Wei, arXiv:cond-mat/0403409), while its gaps are usually too narrow, and its spin splittings have had only one test against measurement (Sakano et al., arXiv:1205.3005)."}, "notes": ["The bands, and so the gap, were made self-consistent with spin–orbit coupling, with no atom moved.", "The crystal has an inversion, which with time reversal keeps every level twofold, so no band's spins are split.", "Coordinates of k are in the reciprocal axes of the conventional cell.", "The remaining notes are on the crystal's structure and ground state.", "r²SCAN puts Cu's and Ag's filled d levels too high, so such a compound's gap is typically 0.6 to 1.1 eV too narrow, and can close."], "structure": {"cell": {"a": 3.68, "b": 12.562, "c": 9.985}, "sites": [["Li", "4c", 0, 0.2232, 0.25], ["Cu", "4c", 0, 0.525, 0.25], ["Zr", "4a", 0, 0, 0], ["Se", "4c", 0, 0.8998, 0.25], ["S", "8f", 0, 0.3678, 0.5691]], "relaxed_in": "r²SCAN", "starting_structure": "a calculated one from the Open Quantum Materials Database"}, "values": {"r²SCAN_gap_without_the_coupling_eV": 0.45, "r²SCAN_gap_with_the_coupling_eV": 0.45, "valence_top_at": "zone-boundary point k = (0, 1, 0)", "conduction_bottom_at": "zone-boundary point k = (0, 1, 0)", "valence_spin_splitting_meV": 0, "valence_spin_splitting_coefficient_α_eV_Å": 0, "conduction_spin_splitting_meV": 0, "conduction_spin_splitting_coefficient_α_eV_Å": 0}, "ground_state": {"method": "r²SCAN", "program": "dft", "energy_above_hull_meV_per_atom": 30, "magnetic_order": "none"}, "notes_on_the_results": {"notes": ["Without the coupling, neither edge is a threefold level that lies clear of the other bands, so no split-off energy is given."]}, "run_times": {"this_property": ["r²SCAN+SOC single point with band energies (12 atoms, 80 k-points, with a search for the band edges over many further k-points): 16 s on 16 vCPUs (Intel Xeon)."]}}